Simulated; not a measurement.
{"material": "amorphous B₅₁Si₄₉ oxide", "nominal_atomic_percent": {"B": 18.58, "O": 63.57, "Si": 17.85}, "how_its_cells_were_made": "The learned potential PET-MAD-S 1.6 cooled 6 melts of about 97 atoms (starting temperature 4300 to 4500 K) at 120 K/ps, with its pressure corrected to DFT's, to 45% of their starting temperature, and then to 300 K in a few ps. VASP, in r²SCAN+rVV10 without spin, then relaxed each glass's atoms and volume at 0 K. Springs kept the hot anions from pairing. So fast a quench leaves more disorder than a real glass has, and the composition may really crystallise or unmix.", "cell": "Number 2 of 6. One cell's values scatter about the glass's.", "atoms_in_the_cell": {"B": 18, "O": 61, "Si": 17}, "structure": {"method": "A learned potential's quench, last relaxed in r²SCAN+rVV10 by our DFT code.", "cubic_cell_side_angstrom": 10.946, "positions_angstrom": {"B": [[6.94, 1.6, 9.57], [4.31, 2.35, 4.94], [5.32, 8.71, 3.9], [10.04, 10.31, 0.71], [7.0, 8.99, 10.36], [6.12, 10.58, 2.59], [1.33, 7.01, 6.03], [9.26, 0.54, 2.52], [9.39, 10.19, 6.64], [10.38, 0.87, 9.82], [10.46, 1.45, 4.49], [6.47, 4.5, 8.13], [10.03, 5.93, 6.35], [6.05, 6.52, 3.2], [2.69, 7.62, 8.07], [8.24, 6.14, 7.85], [0.51, 10.58, 5.39], [8.89, 10.0, 8.85]], "O": [[9.92, 10.9, 8.92], [7.25, 6.85, 2.7], [9.9, 2.67, 4.46], [4.13, 0.99, 4.79], [6.18, 0.69, 6.34], [7.68, 4.07, 3.91], [8.64, 6.07, 9.17], [10.79, 2.09, 9.38], [7.53, 5.47, 0.54], [10.58, 9.79, 6.11], [8.09, 9.71, 9.91], [2.97, 5.38, 4.13], [3.33, 3.89, 1.88], [6.37, 2.96, 1.81], [5.37, 3.89, 7.65], [5.32, 7.35, 3.96], [2.34, 7.59, 6.76], [9.47, 3.98, 10.61], [0.61, 4.59, 9.17], [1.17, 7.39, 4.74], [6.46, 0.3, 3.75], [6.31, 0.26, 1.4], [8.78, 0.39, 6.19], [9.52, 6.98, 1.33], [5.59, 9.32, 2.68], [0.41, 6.16, 6.55], [7.88, 2.81, 6.19], [7.21, 8.07, 0.4], [2.13, 6.78, 9.01], [3.35, 2.09, 0.02], [7.61, 1.43, 8.39], [5.76, 9.22, 9.86], [5.12, 9.45, 5.03], [0.05, 8.6, 2.82], [7.69, 1.75, 10.71], [7.04, 4.05, 9.31], [8.47, 1.61, 2.28], [3.65, 8.5, 8.48], [8.72, 9.46, 7.61], [10.18, 0.52, 3.5], [1.47, 10.01, 4.62], [3.71, 6.44, 1.64], [2.98, 4.64, 10.31], [5.28, 2.96, 4.2], [5.6, 1.53, 9.68], [3.62, 3.01, 5.87], [1.04, 3.33, 0.5], [1.27, 7.22, 0.97], [9.1, 6.73, 6.98], [10.45, 0.57, 0.2], [0.39, 1.02, 5.44], [9.55, 4.86, 5.65], [10.59, 9.15, 0.28], [7.07, 5.54, 7.44], [5.5, 5.21, 2.95], [2.84, 4.65, 7.7], [3.63, 10.78, 9.69], [3.47, 8.62, 0.21], [9.15, 10.35, 1.75], [3.47, 2.16, 8.34], [2.64, 8.58, 2.76]], "Si": [[7.19, 1.65, 1.29], [6.27, 3.72, 3.23], [2.67, 3.49, 0.47], [7.91, 6.89, 1.22], [4.13, 9.25, 9.83], [7.6, 1.33, 6.79], [8.75, 3.61, 5.06], [1.37, 8.64, 3.77], [2.11, 5.18, 9.04], [3.6, 5.24, 2.76], [5.45, 0.1, 5.03], [2.78, 7.73, 1.37], [10.82, 7.95, 1.36], [4.01, 1.39, 9.66], [8.2, 4.85, 10.16], [0.01, 3.49, 10.19], [3.84, 3.43, 7.4]]}}, "density": {"method": "The volume that VASP's r²SCAN+rVV10 gave after the learned potential's quench.", "known_error": "It was 4% from the measured density (root mean square) in 45 oxide glasses and dense films.", "g_per_cm3": 2.09}, "thermal_conductivity": {"method": "Calculated by the harmonic theory of Allen and Feldman, in r²SCAN+rVV10 without spin, by our plane-wave PAW DFT code. That relaxed the cell's atoms again at its volume, to 0.003 eV/Å, and found its force constants by perturbation theory, at 500 eV and Γ. They were interpolated to 4×4×4 wavevectors, with the long-ranged forces of the Born charges. A mode's diffusivity sums its couplings to the others by the heat flux, and we gave that sum's delta function a Gaussian's standard deviation of 1.9 meV, which is four spacings of the lower half of the modes. The modes have Bose–Einstein statistics, and the structure is frozen at every temperature. Anharmonicity, the long free paths of sound waves, any electrons' heat and a film's interfaces are left out.", "known_error": "It usually reads low, and it failed its check on films. For about 55 bulk oxide glasses at room temperature, it gave a median 0.8 of the measured value, and 0.65 to 1.1 for eight in ten. About a quarter of those were measured as diffusivities, which we multiplied by our own heat capacities. For 19 oxide and nitride films the median was 0.8 too, but that range was 0.5 to 1.6, and it predicted the changes between one laboratory's films no better than assuming none. In–Zn and In–Ga–Zn oxides read 0.45 to 0.75, and no oxide of Hf or Zr could be checked. Other temperatures are nearly unchecked, and the cold values can be much lower still, as Si₃N₄'s was at 100 K.", "at_300_k_w_per_m_k": 0.683, "along_x_y_and_z_at_300_k_w_per_m_k": [0.65, 0.73, 0.669], "by_temperature_w_per_m_k": {"100 K": 0.339, "150 K": 0.463, "200 K": 0.555, "250 K": 0.626, "300 K": 0.683, "400 K": 0.769, "500 K": 0.829, "600 K": 0.872}}, "dielectric_response": {"method": "Perturbation theory in r²SCAN+rVV10 by our DFT code, on a shifted 2×2×2 mesh, with the ions' part from the harmonic modes at Γ. One soft mode can dominate that part in a cell.", "known_error": "These weren't themselves checked against measurements. In 356 oxide cells both constants were a median 2% above those of a method in VASP, whose static constant erred by about 25% against measured oxides. That one was 1.6 to 1.8 times too high for five of nine films with much La or Zr, and only 0.4 to 0.6 of the four highest measured constants, those of Nb₂O₅, SrTa₂O₆, LaLuO₃ and a bismuth borate.", "electronic_dielectric_constant": 2.17, "static_dielectric_constant": 3.7, "mean_born_charges_e": {"B": 2.24, "O": -1.56, "Si": 3.23}}, "run_times": ["r²SCAN+rVV10 relaxation, perturbation theory with a field and Allen–Feldman sums in our DFT code (96 atoms): 337 s on 16 vCPUs (AMD EPYC)."]}